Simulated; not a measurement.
{"formula": "Ba(VO)2(HSeO3)2(SeO3)2", "space_group": "P2_1/c", "property": "relaxed structure and formation energy", "method": {"name": "r²SCAN+U (U = 1 eV on V)", "program": "dft", "known_error": "On oxides and halides with a U in our tests, it missed measured formation enthalpies by 0.03 eV per atom and volumes by 1% on average. Its competing phases and elements may have used any of our builds. Put on one zero, their energies agreed within 0.13 meV per atom in nine of ten, but about one magnetic run in fifty ended in another state."}, "notes": ["A learned potential took the relaxation's first steps, and DFT finished it. No distortion of lower symmetry was looked for, except any that an order of spins or orbitals brings, so the crystal may be unstable against one.", "The hull is built from a list of measured and predicted phases of these elements, in the same method. Most of those were relaxed by a learned potential and then loosely by DFT, which in a few left the potential's cell as it was.", "The energies of the metals with a U, and of O₂, F₂ and Cl₂, each have a shift that is fitted to measured formation enthalpies.", "A label such as Se1 counts that element's sites, in the structure's order.", "The formation energy is relative to bcc Ba, V's fitted energy, H₂ molecules, trigonal Se and O₂'s fitted energy.", "Our list of phases has no other structure of this formula, so none was compared.", "In our tests on six oxides and oxyhalides of Ti or V with one d electron, the gap in r²SCAN with a U was 0.1 to 0.7 eV too narrow in three, but about 0.8 too wide in the three whose measured gaps are only 0.1 to 0.2 eV.", "r²SCAN+U can choose the wrong magnetic order, or give one to a crystal that really has none.", "A U can give moments to a compound with one d electron that really has none, as it does the metal SrVO₃, and VO₂, whose ions really pair."], "caution": "Some of these results are doubtful; see the notes after them.", "structure": {"cell": {"a": 9.72, "b": 7.062, "c": 9.888, "beta": 116.5}, "sites": [["Ba", "2a", 0, 0, 0], ["V", "4e", 0.2053, 0.0248, 0.4463], ["H", "4e", 0.3731, 0.0834, 0.0563], ["Se", "4e", 0.1868, 0.0068, 0.7547], ["Se", "4e", 0.4432, 0.078, 0.3106], ["O", "4e", 0.0051, 0.5648, 0.2187], ["O", "4e", 0.1535, 0.1522, 0.6036], ["O", "4e", 0.195, 0.6896, 0.997], ["O", "4e", 0.2205, 0.1609, 0.8983], ["O", "4e", 0.2718, 0.5204, 0.7835], ["O", "4e", 0.4275, 0.0875, 0.583], ["O", "4e", 0.4447, 0.4961, 0.6423]], "relaxed_in": "r²SCAN+U (U = 1 eV on V)", "before_relaxation": {"source": "a calculated one from the Materials Project", "space_group": "P2_1/c", "cell": {"a": 9.888, "b": 7.206, "c": 10.013, "beta": 116.53}, "sites": [["Ba", "2a", 0, 0, 0], ["V", "4e", 0.2055, 0.026, 0.4453], ["H", "4e", 0.3691, 0.0687, 0.0545], ["Se", "4e", 0.1848, 0.0052, 0.7511], ["Se", "4e", 0.4446, 0.0739, 0.3112], ["O", "4e", 0.004, 0.566, 0.2186], ["O", "4e", 0.1521, 0.1527, 0.6012], ["O", "4e", 0.1957, 0.6896, 0.9962], ["O", "4e", 0.2227, 0.1539, 0.8997], ["O", "4e", 0.2712, 0.5201, 0.7824], ["O", "4e", 0.4267, 0.0902, 0.5807], ["O", "4e", 0.446, 0.5029, 0.6428]]}}, "values": {"formation_energy_eV_per_atom": -1.613, "energy_above_hull_meV_per_atom": 0, "band_gap_eV": 2.11, "gap_is_direct": false, "least_direct_gap_eV": 2.15, "density_g_per_cm3": 4.27, "volume_Å3_per_atom": 13.2, "magnetic_order": "ferromagnetic", "kind_of_order_is_decided_in_this_method": false, "net_moment_μB_per_formula_unit": 2.0, "dimensions_of_bonding": 3, "is_polar": false, "nearest_neighbours_Å": {"H–O": 1.0, "V–O": 1.61, "Se–O": 1.69, "Ba–O": 2.82}, "neighbours": {"Ba": "10 O at 2.82 to 2.97 Å", "V": "6 O (1 at 1.61 and 5 at 1.99 to 2.29 Å) [VO₆ octahedron, uneven bonds, angles 77 to 102°]", "H": "1 O at 1.00 Å, facing 1 O at 1.69 Å (O–H···O 163°)", "Se1 and Se2": "3 O at 1.69 to 1.75 Å [SeO₃ trigonal pyramid]", "O1, O2 and O5": "1 Se at 1.71 to 1.72 Å, 1 V at 1.99 to 2.04 Å (Se–O–V 113 to 136°) and 1 Ba at 2.82 to 2.87 Å", "O3": "1 V at 1.61 Å and 1 Ba at 2.91 Å", "O4": "1 H at 1.69 Å (bonded to another atom), 1 Se at 1.70 Å, 1 V at 2.29 Å (Se–O–V 142°) and 1 Ba at 2.97 Å", "O6": "1 Se at 1.69 Å and 1 V at 2.02 Å (Se–O–V 123°)", "O7": "1 H at 1.00 Å and 1 Se at 1.75 Å"}, "shortest_distances_of_other_pairs_Å": {"Ba–V": 3.95}, "lowest_mixture_of_other_formulas": [{"formula": "V(SeO3)2", "space_group": "P2_1/c", "share_of_atoms": 0.376, "formation_energy_eV_per_atom": -1.408, "structure_is_by_analogy": true}, {"formula": "BaSe2O5", "space_group": "P2_1/c", "share_of_atoms": 0.274, "formation_energy_eV_per_atom": -1.683, "structure_is_from": "the Materials Project"}, {"formula": "(VO)2(SeO3)2·5H2O", "space_group": "C2/c", "share_of_atoms": 0.235, "formation_energy_eV_per_atom": -1.355, "structure_is_from": "the Materials Project"}, {"formula": "BaV3O8", "space_group": "P2_1/m", "share_of_atoms": 0.111, "formation_energy_eV_per_atom": -2.667, "structure_is_from": "the Materials Project"}, {"formula": "Se", "share_of_atoms": 0.005}], "energy_above_that_mixture_meV_per_atom": -8}, "notes_on_the_results": {"notes": ["Another state ties with parallel spins, which are shown by convention.", "The lowest orders that were compared lie within 1 meV per magnetic atom of each other, so in this method the crystal would order only below about 10 K, if at all, unless other pairs of spins couple more strongly.", "Through its 10 O, Ba shares edges with 4 V and 2 Se, and corners with 2 V and 4 Se. Through its 6 O, V shares edges with 2 Ba, and corners with 1 Ba and 5 Se. Through its 3 O, Se1 shares an edge with 1 Ba, and corners with 1 Ba and 3 V. Through its 3 O, Se2 shares corners with 1 Ba and 2 V.", "The relaxed crystal is itself among the listed phases, one from the Materials Project, and the Materials Project or the COD lists a sample in its space group.", "The magnetic order is undecided, since the lowest states are too close to rank with confidence.", "The gap depends on the order: in r²SCAN+U and on the same k-points, another state, with opposed spins and no net moment, has a gap that is 0.08 eV wider.", "Occupations of the d shells' natural orbitals, out of 1 for each spin, with U = 1 eV on V: V, majority 0.99, 0.37, 0.29, 0.28, 0.23 and minority 0.32, 0.23, 0.22, 0.21, 0.08.", "The electrons with a U may settle in several states, and this is the lowest that a search found in this cell.", "The band gap is indirect, from Γ to a point near k = (0.11, 0, −0.44). At their nearest, the two edges' k-points lie 0.29 Å⁻¹ apart. Both edges of the gap belong to the majority spin. The least direct gap within one spin lies at a point near k = (0.04, 0, −0.18). Here k is in the reciprocal axes of the conventional cell."]}, "run_times": {"relaxation_and_ground_state": ["The learned potential PET-OMat, first guess at the structure, which DFT may not use (46 atoms): 11 s on 4 vCPUs (AMD EPYC).", "r²SCAN+U single point, 6 runs (46 atoms, spin-polarised): from 25 s (12 k-points, light settings) to 5.7 min (72 k-points) on 4 vCPUs (Intel Xeon), summing to 13 min.", "r²SCAN+U single point, 2 runs (spin-polarised): 65 s (92 atoms, 36 k-points) and 95 s (46 atoms, 72 k-points) on 16 vCPUs (AMD EPYC).", "r²SCAN+U search for the lowest filling of the orbitals, 2 runs (46 atoms, 6 k-points, spin-polarised, light settings): 1.9 to 4.0 min each on 4 vCPUs (Intel Xeon).", "r²SCAN+U relaxation (46 atoms, 16 k-points, spin-polarised, 9 steps): 2.2 min on 4 vCPUs (Intel Xeon 6975P-C).", "r²SCAN+U single point, 17 runs (light settings): from 9 s (46 atoms, 24 k-points) to 56 s (92 atoms, 12 k-points, spin-polarised) on 16 vCPUs, summing to 7.8 min.", "r²SCAN+U single point with band energies (46 atoms, 72 k-points, bands at 70 k-points, spin-polarised): 67 s on 16 vCPUs (AMD EPYC).", "r²SCAN+U single point with band energies (46 atoms, 72 k-points, bands at 32 k-points, spin-polarised): 5 s on one H100 GPU.", "r²SCAN+U single point with band energies (46 atoms, 72 k-points, bands at 11 k-points, spin-polarised): 2.0 min on 4 vCPUs (AMD EPYC 9R45).", "Together these used 4.6 vCPU-hours and 5 s of an H100."]}}